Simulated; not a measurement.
{"formula": "CuAuF6", "space_group": "P2_1/c", "property": "relaxed structure and formation energy", "method": {"name": "r²SCAN", "program": "our DFT code", "known_error": "On oxides and halides in our tests, it missed measured formation enthalpies by 0.07 eV per atom and volumes by 1% on average. Its competing phases and elements may have used any of our builds. Put on one zero, their energies agreed within 0.13 meV per atom in nine of ten, but about one magnetic run in fifty ended in another state."}, "notes": ["A learned potential took the relaxation's first steps, and DFT finished it. No distortion of lower symmetry was looked for, except any that an order of spins or orbitals brings, so the crystal may be unstable against one.", "The values with spin–orbit coupling rest on a further run, with no atom moved and the spins started along c. All the others leave it out. In our tests on six compounds, our DFT code and VASP differed by 0.01 eV per atom on average in the coupling's effect on the formation energy.", "The hull is built from a list of measured and predicted phases of these elements, in the same method. Most of those were relaxed by a learned potential and then loosely by DFT, which in a few left the potential's cell as it was.", "In our tests the cohesive energies of 22 transition metals missed by 0.4 eV per atom on average, and a compound carries its elements' errors in proportion.", "A label such as F1 counts that element's sites, in the structure's order.", "The formation energy is relative to fcc Cu, fcc Au and F₂ molecules.", "r²SCAN can choose the wrong magnetic order, or give one to a crystal that really has none."], "caution": "Some of these results are doubtful; see the notes after them.", "values": {"formation_energy_eV_per_atom": -1.363, "energy_above_hull_meV_per_atom": 44, "cohesive_energy_eV_per_atom": 2.94, "band_gap_eV": 0.25, "gap_is_direct": false, "least_direct_gap_eV": 0.42, "density_g_per_cm3": 5.78, "volume_Å3_per_atom": 13.46, "magnetic_order": "ferrimagnetic", "kind_of_order_is_decided_in_this_method": true, "net_moment_μB_per_formula_unit": 0.0, "formation_energy_with_spin_orbit_eV_per_atom": -1.383, "band_gap_with_spin_orbit_eV": 0.18, "dimensions_of_bonding": 3, "is_polar": false, "nearest_neighbours_Å": {"Cu–F": 1.91, "Au–F": 2.05}, "neighbours": {"Cu": "6 F at 1.91 Å [CuF₆ octahedron]", "Au": "6 F at 2.05 Å [AuF₆ octahedron]", "F1": "1 Cu at 1.91 Å and 1 Au at 2.05 Å (Cu–F–Au 146°)", "F2": "1 Cu at 1.91 Å and 1 Au at 2.05 Å (Cu–F–Au 145°)", "F3": "1 Cu at 1.91 Å and 1 Au at 2.05 Å (Cu–F–Au 145°)"}, "shortest_distances_of_other_pairs_Å": {"Cu–Au": 3.77}, "lowest_mixture_of_other_formulas": [{"formula": "AuF3", "space_group": "P6_122", "share_of_atoms": 0.5, "formation_energy_eV_per_atom": -1.152, "structure_is_from": "the Materials Project"}, {"formula": "CuF3", "space_group": "R-3c", "share_of_atoms": 0.5, "formation_energy_eV_per_atom": -1.662, "structure_is_from": "our own calculations"}], "energy_above_that_mixture_meV_per_atom": 44}, "structure": {"cell": {"a": 5.206, "b": 5.466, "c": 9.181, "beta": 124.49}, "sites": [["Cu", "2a", 0, 0, 0], ["Au", "2d", 0.5, 0, 0.5], ["F", "4e", 0.1308, 0.0236, 0.2406], ["F", "4e", 0.2358, 0.7067, 0.0544], ["F", "4e", 0.3533, 0.1871, 0.0541]], "relaxed_in": "r²SCAN", "before_relaxation": {"source": "a calculated one from the Alexandria database", "space_group": "P2_1/c", "cell": {"a": 5.376, "b": 5.568, "c": 9.436, "beta": 124.66}, "sites": [["Cu", "2a", 0, 0, 0], ["Au", "2d", 0.5, 0, 0.5], ["F", "4e", 0.1494, 0.0169, 0.2436], ["F", "4e", 0.2417, 0.7083, 0.0475], ["F", "4e", 0.3424, 0.1977, 0.0471]]}}, "notes_on_the_results": {"notes": ["Through its 6 F, Cu shares corners with 6 Au. Through its 6 F, Au shares corners with 6 Cu.", "Another structure of this formula, one from OQMD in space group R-3, lies 3 meV per atom below the crystal, which counts as a tie, and its volume is about 2% smaller.", "The band gap is indirect, from the zone-boundary point k = (0.5, 0, 0) to a point near k = (0.04, 0.01, 0.24). Both edges of the gap belong to the spin of the negative moments. The least direct gap within one spin lies at the zone-boundary point k = (0.5, 0, 0). Here k is in the reciprocal axes of the conventional cell.", "Spin–orbit coupling changes the gap by at most a third, and on average narrows the direct gaps by under a third of the least one, so the bands are taken not to be inverted by it.", "Without a U, the gap in r²SCAN of a compound with moments on an open d shell can be several times too narrow."]}, "run_times": {"relaxation_and_ground_state": ["The learned potential PET-MAD, first guess at the structure, which DFT may not use (16 atoms): 11 s on 4 vCPUs (AMD EPYC).", "Our DFT code, r²SCAN single point, 2 runs (16 atoms, spin-polarised): 39 s (36 k-points) and 54 s (48 k-points) on 4 vCPUs (AMD EPYC).", "Our DFT code, r²SCAN single point, 2 runs (16 atoms, spin-polarised, light settings): 36 s (126 k-points) and 40 s (150 k-points) on 16 vCPUs (AMD EPYC).", "Our DFT code, r²SCAN relaxation, 5 runs (16 atoms): from 13 s (90 k-points, 7 steps) to 49 s (200 k-points, spin-polarised, 12 steps) on 16 vCPUs (AMD EPYC), summing to 2.9 min.", "Our DFT code, r²SCAN single point, 19 runs: from 8 s (16 atoms, 90 k-points, spin-polarised, light settings) to 65 s (32 atoms, 75 k-points, spin-polarised, light settings) on 16 vCPUs (AMD EPYC), summing to 6.9 min.", "Our DFT code, r²SCAN single point, 6 runs (16 atoms): from 11 s (96 k-points, light settings) to 21 s (48 k-points, spin-polarised) on 4 vCPUs (AMD EPYC), summing to 85 s.", "Our DFT code, r²SCAN single point with band energies, 4 runs (16 atoms, spin-polarised): from 12 s (60 k-points, bands at 18 k-points) to 24 s (200 k-points, bands at 115 k-points) on 16 vCPUs (AMD EPYC), summing to 75 s.", "Our DFT code, r²SCAN+SOC single point with band energies, 2 runs (16 atoms, 60 k-points): 25 s (bands at 18 k-points) and 26 s (with a search for the band edges over many further k-points) on 16 vCPUs (AMD EPYC).", "Together these used 3.7 vCPU-hours."]}}